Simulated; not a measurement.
{"formula": "Ag2GaAl", "space_group": "Pmm2", "property": "optical response and colour of a metal", "method": {"name": "r²SCAN", "program": "dft", "known_error": "In our tests on 21 metals, its reflectance near 633 nm missed the measured one by 4 percentage points in the median, but by 19 to 28 in copper, TiN and AuAl₂, and in an earlier test by 38 in VN."}, "notes": ["The spectrum is that of independent particles, without local fields or spin–orbit coupling. The free electrons' damping isn't calculated, but taken as 0.1 eV. The transitions between bands are smeared by 0.1 eV, and their lifetimes, which would smooth peaks and dips, are left out.", "A reflectance is a flat surface's at normal incidence, and the colour is that of its mirror reflection in daylight. They and ε are means over polarisations. The film is free-standing and has that mean ε, and the sunlight is AM1.5G. The sphere is far smaller than the wavelength, and a value for a range is a mean over photon energy. The dip is the lowest clear local minimum from 390 to 750 nm, and its place is only rough.", "r²SCAN puts the filled d bands of Ag too high, so any transitions from them begin too low, in a true metal by some tenths of an eV.", "The lowest plasmon is taken as the first energy at which ε₁ rises through zero with an ε₂ under 2, or under 5 if that zero is sharp. The strongest peak of energy loss can lie far higher. Over 8 eV ε₁ often grazes zero, so the plasmon can be many eV wide, and another zero could have counted. Its energy hasn't been tested against measurement."], "values": {"unscreened_plasma_energy_of_free_electrons_eV": 6.84, "least_unscreened_plasma_energy_over_polarisations_eV": 6.36, "polarisation_of_plasmon_and_onset": "along b", "lowest_plasmon_eV": 10.84, "interband_onset_eV": null, "reflectance_percent": {"450 nm": 74, "550 nm": 72, "633 nm": 73, "650 nm": 74}, "permittivity_at_633_nm": {"ε1": -21, "ε2": 24}, "dip_in_reflectance": {"wavelength_nm": 520, "reflectance_percent": 71}, "interband_ε2": {"0.5 eV": 70, "0.75 eV": 54, "1 eV": 57, "1.25 eV": 58, "1.5 eV": 44, "2 eV": 23, "3 eV": 14, "5 eV": 3.3}, "plasmonic_quality_−ε1/ε2_at_633_nm": 0.88, "colour_CIELAB": {"L*": 88, "a*": 2, "b*": -1, "C*": 2}, "sunlight_absorbed_by_an_opaque_piece_percent": 25, "daylight_through_a_10_nm_film_percent": 16, "width_of_hyperbolic_range_eV": 0.0, "absorption_of_a_small_sphere_in_water_um2_per_um3": {"400 to 700 nm": 8.6, "700 to 1350 nm": 2.7}, "mean_interband_ε2_from_800_to_2500_nm": 56}, "structure": {"cell": {"a": 2.912, "b": 4.768, "c": 4.779}, "sites": [["Ag", "1a", 0, 0, 0], ["Ag", "1d", 0.5, 0.5, 0.2003], ["Ga", "1b", 0, 0.5, 0.6923], ["Al", "1c", 0.5, 0, 0.5049]], "relaxed_in": "r²SCAN", "starting_structure": "a calculated one from the Alexandria database"}, "ground_state": {"method": "r²SCAN", "program": "dft", "energy_above_hull_meV_per_atom": 37, "magnetic_order": "none"}, "notes_on_the_results": {"notes": ["The free electrons' plasma energy is 6.84 eV (6.6 along a, 7.5 along b and 6.4 along c). The plasmon is given for light polarised along b, where the crystal conducts best. With the transitions between bands, the lowest plasmon lies at 10.84 eV, where that polarisation's ε₁ rises through zero and ε₂, with the free electrons' part, is 1.3.", "Up to 8 eV, the mean ε₂ of the transitions between bands has a local peak of 71 at 0.5 eV. For light polarised along b, the ε₂ of the transitions between bands is already over 1 at 0.3 eV, the lowest energy that is looked at, so no onset is given. A clear window, in which it stays under 1 just above the plasmon, is looked for only where the plasmon lies under 5 eV.", "At 633 nm, by axis, ε is −30 + 29i along a, −31 + 22i along b and −2.7 + 22i along c. Depending on the polarisation, it reflects 80% along a, 83% along b and 57% along c, a contrast of 25 points by the unrounded values.", "The absorption of a small sphere of it in water has no strong, clear peak between 0.5 and 5 eV, but rises to 184 μm² per μm³ by 5 eV. The sphere's plasmon needs ε₁ near −3.5 and a small ε₂."]}, "run_times": {"this_property": ["r²SCAN single point with independent-particle optics (4 atoms, 882 k-points, 441-point k-mesh for the optics, 50 bands, k·p interpolation between the k-points): 50 s on 4 vCPUs (AMD EPYC)."]}}